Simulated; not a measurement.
{"formula": "Cu3Sb", "space_group": "Fm-3m", "property": "surface energy and work function", "of": {"face": "(3 1 1)", "termination": "half a plane of Cu, with Cu at 0.46 Å and Sb at 0.93 Å beneath it as cut"}, "method": {"name": "r²SCAN on a slab", "program": "dft"}, "notes": ["The cut leaves half of one plane on each side, and a face that ends in a whole plane can have very different values.", "The cut breaks 34.9 Cu–Cu (2.67 to 3.08 Å) and 34.9 Cu–Sb (2.67 to 3.08 Å) bonds per nm², for the two new faces together.", "The slab is bare and stoichiometric. A learned potential (PET-OMat) chose its cut and starting positions, from which r²SCAN relaxed it, with its middle held.", "The values leave out spin–orbit coupling.", "The remaining notes are on the crystal's structure and ground state.", "A real form can lie above another if it is made at high pressure or temperature. DFT can also misrank two forms, as r²SCAN puts rutile above anatase, and hcp Co above bcc."], "caution": "Some of these results are doubtful; see the notes after them.", "values": {"surface_energy_J_per_m2": null, "work_function_eV": null}, "structure": {"cell": {"a": 6.169}, "sites": [["Cu", "4a", 0, 0, 0], ["Cu", "8c", 0.25, 0.25, 0.25], ["Sb", "4b", 0.5, 0.5, 0.5]], "relaxed_in": "r²SCAN", "starting_structure": "a calculated one from the Materials Project", "slab": {"atoms": 56, "thickness_A": 13.0, "surface_cell": {"a": 4.36, "b": 14.47, "gamma": 90.0}}}, "ground_state": {"method": "r²SCAN", "program": "dft", "energy_above_hull_meV_per_atom": 210, "magnetic_order": "none"}, "notes_on_the_results": {"notes": ["More than 3.5 Å below the face, neighbouring atoms move 1.5 Å against each other as the slab relaxes, so it may no longer be a piece of this crystal. So its figures are unreliable, and none is given as a value.", "The remaining notes are on the crystal's structure and ground state.", "Another structure of this formula, one built by analogy with a form of Cu₃As, in space group I-43d, lies 119 meV per atom below the crystal."], "on_the_method": {"known_error": "None applies, since it gives no value."}}, "run_times": {"this_property": ["The learned potential PET-OMat, first guess at the structure, which DFT may not use (4 atoms): 7 s on 4 vCPUs (AMD EPYC).", "The learned potential PET-OMat, screening and relaxations of candidate slabs, 2 runs (at most 112 atoms): 73 s (1 face) and 2.6 min (8 faces) on 16 vCPUs.", "r²SCAN relaxation in a fixed cell (32 atoms, 45 k-points, cell with vacuum, 6 steps): 62 s on 16 vCPUs (AMD EPYC).", "r²SCAN single point, 2 runs: 30 s (8 atoms, 1,976 k-points) and 59 s (32 atoms, 104 k-points, cell with vacuum) on 16 vCPUs (AMD EPYC).", "r²SCAN relaxation in a fixed cell (56 atoms, 27 k-points, cell with vacuum, 9 steps): 2.9 min on 16 vCPUs (AMD EPYC).", "r²SCAN single point, 2 runs: 45 s (8 atoms, 1,820 k-points) and 90 s (56 atoms, 52 k-points, cell with vacuum) on 16 vCPUs (AMD EPYC).", "Together these used 3.1 vCPU-hours.", "These runs were for 2 cuts of its faces together."]}}